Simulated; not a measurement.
{"material": "amorphous Ta₄₇Si₂₅La₁₉Hf₉ oxide", "family": "amorphous high-κ oxides", "design": {"base": "Ta", "second": "Si", "second_percent": 25, "third": "La", "third_percent": 19, "fourth": "Hf", "fourth_percent": 9, "nitrogen": 0}, "nominal_atomic_percent": {"Hf": 2.87, "La": 6.05, "O": 68.15, "Si": 7.96, "Ta": 14.97}, "method": "One cell of this glass, which learned potentials quenched from the melt and DFT then relaxed. One cell's values scatter about the glass's. Springs kept the hot anions from pairing. So fast a quench leaves more disorder than a real glass has, and the composition may really crystallise or unmix. VASP then calculated the cells in r²SCAN+rVV10 at one k-point, without spin. A cell counts as relaxed if no force is over 0.15 eV/Å. A learned potential proposes how the ions follow a strain or a field, and directions in which it slides are pinned. That can leave one cell's modulus a fifth too high. The moduli are Voigt's averages, an upper bound. Neighbours are counted within 1.32 times the cation's usual distance to its three nearest anions, and their means are over the cations. The mean bond length averages each kind of bond's median. The formation energy is from the elements' crystals and molecules, whose runs had their own cutoff and k-meshes, with no correction. The electrons' responses are plain r²SCAN's. The spectrum is of independent electrons on a finer mesh, with the empty bands raised by HSE06's shift. Tauc's line is fitted where α is 30,000 to 200,000 per cm, and no gap is given where it ends well below the cells' lowest transitions. The index is at 633 nm, from ε∞ in a finite field, with that spectrum's dispersion.", "check_against_measurements": {"summary": "Against measurements on dense films and bulk glasses of oxides and oxynitrides, this method's mean error, and its root-mean-square error in a change, were: density 1% low and 5% (45 cases); Young's modulus 18% low and 21% (29 cases); index 1% high and 3% (34 cases); dielectric constant κ 3% low and 37% (76 cases); Tauc gap 13% low and 23% (31 cases, and 1 with no value). Over amorphous materials of all sorts, they were 1% high and 2% for 50 bond lengths, and 1% high and 13% for 53 coordination numbers. No formation energy or thermal conductivity was compared.", "properties": {"density": {"bar": "met", "least_change_taken_as_resolved": "12%"}, "Young's modulus": {"bar": "missed, with an error in a change of 21% (23% among films), against a bar of 11% and 64% for predicting no change", "least_change_taken_as_resolved": "26%"}, "refractive index": {"bar": "missed, with an error in a change of 4.1% among films, against a bar of 3.5% and 19% for predicting no change", "least_change_taken_as_resolved": "7%"}, "dielectric constant κ": {"bar": "missed, with an error in a change of 37% (45% among films), against a bar of 15% and 90% for predicting no change", "least_change_taken_as_resolved": "57%"}, "Tauc gap": {"bar": "missed, with an error in a change of 23%, against a bar of 9% and 39% for predicting no change", "least_change_taken_as_resolved": "26%"}, "mean bond length": {"bar": "missed, with an error in a change of 2.7% among films, against a bar of 2% and 22% for predicting no change", "least_change_taken_as_resolved": "4%"}, "mean coordination number": {"bar": "missed, with an error in a change of 13% (15% among films), against a bar of 10% and 69% for predicting no change", "least_change_taken_as_resolved": "17%"}}}, "atoms_in_the_cell": {"Hf": 3, "La": 6, "O": 66, "Si": 8, "Ta": 14}, "density_g_per_cm3": 6.596, "youngs_modulus_gpa": 78.462, "mean_coordination": 5.613, "mean_bond_length_angstrom": 2.076, "formation_energy_ev_per_atom": -3.228, "static_dielectric_constant": 15.685, "refractive_index": 1.979, "tauc_gap_ev": 5.084, "bulk_modulus_gpa": 77.782, "shear_modulus_gpa": 29.455, "electronic_dielectric_constant": 3.795, "hse06_gap_between_levels_at_gamma_ev": 5.016, "failures": [], "structure_from_the_learned_potential": {"cubic_cell_side_angstrom": 10.962, "positions_angstrom": {"Hf": [[9.473, 8.146, 6.175], [3.425, 5.42, 10.808], [1.417, 0.806, 10.271]], "La": [[10.059, 10.889, 4.303], [6.229, 8.05, 1.731], [9.937, 2.529, 1.673], [3.316, 10.058, 3.708], [6.638, 3.592, 0.024], [0.958, 7.917, 8.99]], "O": [[9.828, 3.558, 10.589], [8.021, 4.072, 1.813], [8.379, 3.687, 6.582], [1.026, 0.963, 6.073], [0.676, 10.613, 8.64], [1.308, 6.269, 4.073], [3.148, 6.07, 1.835], [5.421, 4.099, 6.731], [4.065, 3.013, 8.81], [7.418, 5.526, 9.38], [2.828, 8.542, 7.895], [2.224, 5.11, 8.914], [10.635, 5.157, 1.979], [10.169, 1.636, 7.798], [7.388, 2.787, 8.99], [2.983, 1.54, 3.813], [3.6, 6.178, 6.605], [1.804, 9.663, 0.149], [10.809, 0.432, 0.583], [7.101, 8.25, 10.246], [8.722, 6.409, 6.659], [1.046, 10.168, 2.924], [6.615, 6.495, 3.279], [3.93, 10.372, 6.038], [5.567, 7.711, 7.771], [5.391, 1.62, 5.322], [2.074, 1.916, 0.988], [9.339, 9.877, 2.303], [10.596, 4.769, 8.065], [7.867, 1.6, 0.904], [4.447, 9.534, 10.555], [5.238, 8.312, 4.947], [2.248, 3.723, 3.155], [5.408, 6.401, 0.227], [0.213, 1.904, 3.669], [4.2, 3.718, 0.867], [3.994, 0.385, 1.504], [1.081, 2.584, 9.481], [5.331, 0.911, 7.83], [2.747, 3.37, 6.282], [8.038, 8.719, 4.913], [2.828, 7.403, 10.509], [10.013, 9.012, 10.679], [1.578, 4.678, 0.427], [6.418, 10.422, 0.987], [8.098, 10.932, 9.056], [6.315, 10.161, 3.51], [9.346, 8.343, 8.236], [10.774, 8.425, 4.608], [8.67, 6.726, 1.614], [0.287, 3.83, 5.499], [3.767, 8.629, 1.853], [9.39, 5.386, 4.429], [4.673, 5.418, 9.077], [2.48, 8.287, 5.179], [7.652, 1.44, 6.352], [10.089, 10.214, 6.592], [6.976, 4.034, 4.245], [10.56, 6.223, 10.449], [8.356, 1.365, 3.507], [6.462, 10.238, 6.211], [5.6, 2.096, 2.405], [5.343, 1.242, 10.367], [0.272, 7.636, 1.578], [3.14, 0.578, 9.331], [0.406, 7.065, 6.544]], "Si": [[3.177, 8.773, 0.353], [1.073, 7.505, 5.091], [4.4, 1.474, 9.016], [5.216, 0.326, 6.327], [10.191, 6.473, 1.057], [6.532, 9.293, 4.901], [0.111, 0.348, 7.311], [5.012, 10.879, 0.315]], "Ta": [[3.516, 2.303, 2.045], [8.062, 5.401, 3.12], [10.962, 9.639, 1.472], [8.302, 1.578, 8.047], [9.769, 4.873, 6.352], [6.603, 3.097, 5.748], [1.502, 2.512, 4.917], [1.612, 5.347, 2.458], [3.576, 4.473, 7.552], [6.086, 6.685, 9.372], [4.028, 8.027, 6.62], [8.563, 9.207, 9.617], [0.336, 4.29, 9.778], [6.984, 0.866, 2.374]]}}, "structure_relaxed_by_dft": {"cubic_cell_side_angstrom": 10.927, "positions_angstrom": {"Hf": [[9.384, 8.091, 6.158], [3.423, 5.392, 10.751], [1.438, 0.805, 10.224]], "La": [[10.008, 10.855, 4.314], [6.172, 7.991, 1.722], [9.893, 2.504, 1.665], [3.28, 10.015, 3.713], [6.635, 3.583, 0.021], [0.908, 7.898, 8.975]], "O": [[9.796, 3.509, 10.514], [8.021, 4.085, 1.81], [8.403, 3.619, 6.621], [1.044, 0.923, 6.031], [0.706, 10.557, 8.607], [1.311, 6.245, 4.052], [3.165, 6.035, 1.824], [5.403, 4.087, 6.686], [4.067, 3.016, 8.812], [7.418, 5.491, 9.373], [2.805, 8.495, 7.919], [2.22, 5.086, 8.894], [10.588, 5.151, 1.984], [10.203, 1.645, 7.768], [7.272, 2.802, 8.912], [2.977, 1.506, 3.817], [3.563, 6.159, 6.578], [1.787, 9.646, 0.155], [10.759, 0.46, 0.534], [7.052, 8.237, 10.216], [8.619, 6.363, 6.678], [1.014, 10.168, 2.91], [6.611, 6.477, 3.291], [3.921, 10.319, 6.053], [5.55, 7.704, 7.729], [5.393, 1.606, 5.299], [2.076, 1.874, 0.995], [9.264, 9.925, 2.266], [10.578, 4.784, 8.055], [7.84, 1.596, 0.902], [4.439, 9.472, 10.522], [5.176, 8.275, 4.913], [2.282, 3.697, 3.171], [5.384, 6.363, 0.209], [0.195, 1.908, 3.661], [4.185, 3.692, 0.852], [4.017, 0.374, 1.5], [1.135, 2.58, 9.434], [5.337, 0.918, 7.802], [2.737, 3.336, 6.269], [7.992, 8.666, 4.853], [2.777, 7.364, 10.493], [9.996, 8.988, 10.61], [1.57, 4.643, 0.446], [6.438, 10.36, 0.965], [8.119, 0.041, 8.993], [6.246, 10.124, 3.491], [9.2, 8.342, 8.198], [10.7, 8.406, 4.585], [8.632, 6.743, 1.595], [0.285, 3.819, 5.491], [3.734, 8.601, 1.855], [9.413, 5.478, 4.443], [4.664, 5.422, 9.023], [2.414, 8.28, 5.213], [7.662, 1.395, 6.307], [10.057, 10.157, 6.578], [7.053, 4.027, 4.254], [10.551, 6.208, 10.421], [8.299, 1.376, 3.529], [6.45, 10.178, 6.189], [5.579, 2.104, 2.431], [5.364, 1.23, 10.339], [0.259, 7.652, 1.584], [3.17, 0.553, 9.312], [0.326, 6.974, 6.493]], "Si": [[3.15, 8.738, 0.351], [1.022, 7.472, 5.062], [4.417, 1.475, 8.996], [5.216, 0.317, 6.311], [10.162, 6.475, 1.061], [6.485, 9.24, 4.869], [0.125, 0.329, 7.282], [5.023, 10.822, 0.303]], "Ta": [[3.524, 2.283, 2.051], [8.083, 5.414, 3.122], [10.899, 9.645, 1.447], [8.318, 1.666, 7.99], [9.758, 4.885, 6.352], [6.62, 3.075, 5.734], [1.51, 2.493, 4.898], [1.625, 5.312, 2.443], [3.588, 4.456, 7.517], [6.098, 6.673, 9.327], [3.993, 8.017, 6.613], [8.5, 9.245, 9.6], [0.364, 4.272, 9.752], [6.955, 0.848, 2.377]]}}, "run_times": ["melt and quench on the learned potential PET-MAD-S 1.6 (with VASP's single points, to correct its pressure), 6 runs (97 to 104 atoms): 6,870 to 7,899 s each on 4 vCPUs (AMD EPYC).", "r²SCAN+rVV10 relaxation in VASP, 6 runs (97 to 104 atoms): 401 to 9,302 s each on 16 vCPUs (AMD EPYC, Intel Xeon).", "r²SCAN response to a field in VASP, 3 runs (97 to 104 atoms): 1,597 to 3,121 s each on 16 vCPUs (AMD EPYC, Intel Xeon).", "r²SCAN+rVV10 force constants in VASP, 3 runs (97 to 104 atoms): 607 to 1,466 s each on 16 vCPUs (AMD EPYC, Intel Xeon).", "r²SCAN+rVV10 elastic constants in VASP, 5 runs (97 to 104 atoms): 824 to 2,221 s each on 16 vCPUs (AMD EPYC, Intel Xeon).", "HSE06 levels in VASP, 3 runs (97 to 104 atoms): 121 to 546 s each on 16 vCPUs (AMD EPYC).", "r²SCAN optical spectrum in VASP, 3 runs (97 to 104 atoms): 526 to 1,109 s each on 16 vCPUs (AMD EPYC)."]}